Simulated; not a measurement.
{"formula": "Y5Sb3S", "space_group": "P6_3/mcm", "property": "relaxed structure and formation energy", "method": {"name": "r²SCAN+rVV10", "program": "dft", "known_error": "On compounds with a large volume per atom in our tests, it missed measured formation enthalpies by 0.06 eV per atom and volumes by 1.7% on average. Its competing phases and elements may have used any of our builds. Put on one zero, their energies agreed within 0.13 meV per atom in nine of ten, but about one magnetic run in fifty ended in another state."}, "notes": ["A learned potential took the relaxation's first steps, and DFT finished it. No distortion of lower symmetry was looked for, except any that an order of spins or orbitals brings, so the crystal may be unstable against one.", "The values with spin–orbit coupling rest on a further run, with no atom moved and the spins started along c. All the others leave it out.", "The hull is built from a list of measured and predicted phases of these elements, in the same method. Most of those were relaxed by a learned potential and then loosely by DFT, which in a few left the potential's cell as it was.", "In our tests the cohesive energies of 22 transition metals missed by 0.4 eV per atom on average, and a compound carries its elements' errors in proportion.", "The states at the Fermi level are averaged over about 0.1 eV.", "A label such as Y1 counts that element's sites, in the structure's order.", "The formation energy is relative to hcp Y (ferromagnetic in r²SCAN+rVV10, unlike the real metal; the moments lower that metal by about 40 meV per Y atom), rhombohedral Sb and orthorhombic S₈.", "Our list of phases has no other structure of this formula, so none was compared."], "caution": "Some of these results are doubtful; see the notes after them.", "values": {"formation_energy_eV_per_atom": -1.491, "energy_above_hull_meV_per_atom": 0, "cohesive_energy_eV_per_atom": 5.18, "band_gap_eV": 0.0, "states_at_fermi_level_per_eV_per_atom": 0.56, "unenhanced_sommerfeld_coefficient_mJ_per_K2_per_mol_of_atoms": 1.31, "density_g_per_cm3": 6.18, "volume_Å3_per_atom": 25.12, "magnetic_order": "antiferromagnetic", "kind_of_order_is_decided_in_this_method": true, "net_moment_μB_per_formula_unit": 0.0, "formation_energy_with_spin_orbit_eV_per_atom": -1.49, "band_gap_with_spin_orbit_eV": 0.0, "states_at_fermi_level_with_spin_orbit_per_eV_per_atom": 0.56, "dimensions_of_bonding": 3, "is_polar": false, "nearest_neighbours_Å": {"Y–S": 2.78, "Y–Sb": 3.1}, "neighbours": {"Y1": "6 Sb at 3.20 Å and 8 Y (2 at 3.26 and 6 at 3.78 Å)", "Y2": "2 S at 2.78 Å (72° apart), 5 Sb (2 at 3.10, 1 at 3.16 and 2 at 3.50 Å) and 4 Y at 3.78 Å", "Sb": "9 Y at 3.10 to 3.50 Å", "S": "6 Y at 2.78 Å [SY₆ octahedron]"}, "shortest_distances_of_other_pairs_Å": {"Sb–Sb": 3.76}, "lowest_mixture_of_other_formulas": [{"formula": "Y5Sb3", "space_group": "P6_3/mcm", "share_of_atoms": 0.444, "formation_energy_eV_per_atom": -1.117, "structure_is_from": "the Materials Project"}, {"formula": "YSb", "space_group": "Fm-3m", "share_of_atoms": 0.333, "formation_energy_eV_per_atom": -1.405, "structure_is_from": "the Materials Project"}, {"formula": "YS", "space_group": "Fm-3m", "share_of_atoms": 0.222, "formation_energy_eV_per_atom": -2.308, "structure_is_from": "the Materials Project"}], "energy_above_that_mixture_meV_per_atom": -13}, "structure": {"cell": {"a": 8.956, "c": 6.51}, "sites": [["Y", "4d", "1/3", "2/3", 0], ["Y", "6g", 0.2513, 0, 0.25], ["Sb", "6g", 0.6046, 0, 0.25], ["S", "2b", 0, 0, 0]], "relaxed_in": "r²SCAN+rVV10", "before_relaxation": {"source": "a guess, made by putting other elements into another crystal's structure, and relaxing or resizing it with learned potentials", "space_group": "P6_3/mcm", "cell": {"a": 8.985, "c": 6.566}, "sites": [["Y", "4d", "1/3", "2/3", 0], ["Y", "6g", 0.2487, 0, 0.25], ["Sb", "6g", 0.6047, 0, 0.25], ["S", "2b", 0, 0, 0]]}}, "notes_on_the_results": {"notes": ["The relaxed crystal is itself among the listed phases, one built by analogy with a form of Zr₅Sb₃S.", "Only some starts reach its moments, and DFT often gives such a metal moments that the real one lacks, so this one's may not be real."]}, "run_times": {"relaxation_and_ground_state": ["The learned potential PET-MAD, first guess at the structure, which DFT may not use (18 atoms): 14 s on 4 vCPUs (AMD EPYC).", "r²SCAN+rVV10 single point, 2 runs (18 atoms): 17 s (96 k-points, light settings) and 28 s (36 k-points, spin-polarised) on 4 vCPUs (Intel Xeon).", "r²SCAN+rVV10 single point, 18 runs: from 6 s (18 atoms, 96 k-points, spin-polarised, light settings) to 2.0 min (36 atoms, 48 k-points, spin-polarised, light settings) on 16 vCPUs, summing to 15 min.", "r²SCAN+rVV10 relaxation, 4 runs (18 atoms, 150 k-points, spin-polarised): from 18 s (2 steps) to 43 s (5 steps) on 16 vCPUs, summing to 2.1 min.", "r²SCAN+rVV10 single point with band energies (18 atoms, 288 k-points, bands at 68 k-points, spin-polarised): 63 s on 16 vCPUs (Intel Xeon).", "r²SCAN+rVV10 single point with density of states (18 atoms, 80 k-points, 640-point k-mesh for the density of states, spin-polarised): 68 s on 16 vCPUs (Intel Xeon).", "r²SCAN+rVV10+SOC single point with density of states (18 atoms, 80 k-points, 640-point k-mesh for the density of states): 76 s on 16 vCPUs (AMD EPYC).", "Together these used 5.6 vCPU-hours."]}}